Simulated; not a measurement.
{"formula": "Lu5Y11O24", "space_group": "P1", "property": "refractive index and optical absorption", "method": {"name": "r²SCAN by independent particles, moved to HSE06's gap, without excitons, local fields, phonons or spin–orbit coupling", "program": "dft", "known_error": "In our tests on 54 crystals with direct gaps over 1.2 eV, it missed the refractive index measured below the gap by 3% on average, while Abbe numbers were about a quarter too high, and absorption near the edge was often only half the measured."}, "notes": ["r²SCAN puts lutetium's filled 4f level too high, so it may form the valence top here or mix into it, where a real crystal's doesn't.", "The remaining notes are on the crystal's structure and ground state.", "The gap in r²SCAN is typically 20 to 30% too narrow, by our tests."], "values": {"refractive_index_at_long_wavelengths": 1.9, "electronic_permittivity": 3.6, "refractive_index_at_589_nm": 1.93, "birefringence_at_long_wavelengths": 0.002, "birefringence_at_589_nm": 0.002, "abbe_number": 46, "onset_of_direct_absorption_at_1_per_μm_eV": 5.67, "onset_above_band_gap_eV": 0.09, "onset_of_direct_absorption_at_10_per_μm_eV": 6.52, "direct_absorption_at_589_nm_per_μm": 0, "efficiency_of_an_ideal_solar_cell_0.5_μm_thick_by_direct_absorption_percent": 0.0}, "structure": {"cell": {"a": 9.115, "b": 9.115, "c": 9.115, "alpha": 109.45, "beta": 109.45, "gamma": 109.4}, "sites": [["Lu", "1a", 0, 0, 0], ["Lu", "1a", 0.0328, 0.2825, 0.8169], ["Lu", "1a", 0.2815, 0.8155, 0.0325], ["Lu", "1a", 0.4669, 0.7828, 0.7516], ["Lu", "1a", 0.5298, 0.2812, 0.3147], ["Y", "1a", 0.2167, 0.2501, 0.5328], ["Y", "1a", 0.2493, 0.5306, 0.283], ["Y", "1a", 0.2503, 0.0333, 0.7861], ["Y", "1a", 0.4978, 0.5647, 0.0641], ["Y", "1a", 0.4998, 0.0636, 0.5643], ["Y", "1a", 0.717, 0.7511, 0.5342], ["Y", "1a", 0.7473, 0.0324, 0.2807], ["Y", "1a", 0.7506, 0.5329, 0.7824], ["Y", "1a", 0.782, 0.3127, 0.0326], ["Y", "1a", 0.9677, 0.7827, 0.2491], ["Y", "1a", 0.9994, 0.5007, 0.5035], ["O", "1a", 0.0117, 0.2587, 0.0535], ["O", "1a", 0.0208, 0.5737, 0.2941], ["O", "1a", 0.0229, 0.763, 0.0204], ["O", "1a", 0.2082, 0.7625, 0.7557], ["O", "1a", 0.2177, 0.9899, 0.513], ["O", "1a", 0.2339, 0.5641, 0.0402], ["O", "1a", 0.2641, 0.5053, 0.5282], ["O", "1a", 0.2806, 0.0761, 0.058], ["O", "1a", 0.2895, 0.3028, 0.8152], ["O", "1a", 0.477, 0.486, 0.2706], ["O", "1a", 0.4789, 0.3035, 0.5402], ["O", "1a", 0.4873, 0.8014, 0.512], ["O", "1a", 0.5052, 0.0184, 0.3097], ["O", "1a", 0.5179, 0.7932, 0.0088], ["O", "1a", 0.5205, 0.0599, 0.8253], ["O", "1a", 0.7062, 0.52, 0.0094], ["O", "1a", 0.7186, 0.7767, 0.7992], ["O", "1a", 0.7342, 0.262, 0.2416], ["O", "1a", 0.7602, 0.8047, 0.3249], ["O", "1a", 0.7842, 0.2921, 0.7715], ["O", "1a", 0.7892, 0.5424, 0.5531], ["O", "1a", 0.9763, 0.27, 0.5562], ["O", "1a", 0.9788, 0.0036, 0.7436], ["O", "1a", 0.9885, 0.0451, 0.2478]], "relaxed_in": "r²SCAN", "starting_structure": "a guess, made by putting other elements into another crystal's structure, and relaxing or resizing it with learned potentials"}, "ground_state": {"method": "r²SCAN", "program": "dft", "energy_above_hull_meV_per_atom": 2, "magnetic_order": "none"}, "notes_on_the_results": {"notes": ["Every transition is moved up by 1.13 eV, which makes the least direct gap 5.59 eV, as in HSE06. That is also its band gap, to within 0.02 eV.", "The transition across r²SCAN's least direct gap, at Γ, is weak: its Kane energy 2|p|²/m is 0.79 eV, as a mean over polarisations. The first transition at that point whose mean Kane energy is 1 eV or more lies 0.07 eV higher.", "Some polarisation reaches 1 per μm at 5.62 eV, and at 5.71 eV all of them do, a spread of 0.08 eV. The first polarisation lies at 32° from b and the last at 58° from b, 90° apart.", "Up to 13 eV, the mean ε₂, smoothed, has peaks of 4.7 at 9.3 eV and 5.2 at 11.4 eV.", "The onsets share the error of HSE06's gap. In our tests on crystals other than halides to which it gave 4 to 6 eV, HSE06 missed 14 measured band gaps by 0.4 eV on average, nearly always too narrow, and 28 edges of absorption by as much, either way."]}, "run_times": {"this_property": ["HSE06 single point with band energies (40 atoms, 2×2×2 k-mesh, bands at 1 k-point): 54 s on 32 vCPUs (AMD EPYC).", "r²SCAN single point with independent-particle optics, 2 runs (40 atoms, 3×3×3 k-mesh): 65 s (1 k-point for the optics, 150 empty bands) and 26 min (203 empty bands) on 16 vCPUs (AMD EPYC).", "Together these used 7.7 vCPU-hours."]}}